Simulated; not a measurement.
{"formula": "KNaCe2Br8", "space_group": "P2/m", "property": "effective masses", "method": {"name": "r²SCAN+U without spin–orbit coupling or phonons, as the bare bands' conductivity masses, averaged over each edge's carriers at 300 K", "program": "The DFT code and BoltzTraP2 26.3.1"}, "notes": ["A carrier's mass is the harmonic mean over directions.", "The distance to the next band is the least at one k-point, among the states within 0.1 eV of the edge.", "The moments are held in their order, which a real crystal may have lost at 300 K. Another order, even of nearly the same energy, can halve or double a heavy mass.", "Values are capped at 50 mₑ. A heavier mass is only rough, and the interpolation's noise can make it far too light.", "These masses can depend strongly on the U, and with the same U two codes differed by a quarter in one of our tests. Real carriers in such a crystal may hop as small polarons, which are left out.", "Coordinates of k are in the reciprocal axes of the conventional cell.", "The remaining notes are on the crystal's structure and ground state.", "In our tests on UO₂, CeO₂ and CeF₃, the gap in r²SCAN+U was about 1 to 3 eV too narrow (against the measured gaps in Chen and Kaltsoyannis, J. Phys. Chem. C 126, 11426, 2022; Lukens et al., Chemical Science, 2023; and Itoh et al., Journal of Luminescence, 2009).", "r²SCAN+U can choose the wrong magnetic order, or give one to a crystal that really has none."], "caution": "Some of these results are doubtful; see the notes after them.", "values": {"electron_mass_mₑ": 42, "electron_masses_by_direction_mₑ": {"along b": 15, "at 18° from [101]": "over 50", "at 20° from [10−1]": "over 50"}, "electron_density_of_states_mass_mₑ": 22, "effective_density_of_conduction_states_at_300_K_per_cm3": 2.5e+21, "conduction_bottom_at": "zone-boundary point k = (0.5, 0.5, −0.5)", "distance_to_the_next_conduction_band_of_its_spin_eV": 0.01, "hole_mass_mₑ": "over 50", "hole_masses_by_direction_mₑ": {"along a": "over 50", "normal to the ab plane": "over 50", "along b": "over 50"}, "hole_density_of_states_mass_mₑ": 30, "effective_density_of_valence_states_at_300_K_per_cm3": 4.2e+21, "valence_top_at": "zone-boundary point k = (0, 0.5, 0)", "distance_to_the_next_valence_band_of_its_spin_eV": 1.12}, "structure": {"cell": {"a": 6.881, "b": 9.062, "c": 7.198, "beta": 93.05}, "sites": [["K", "1a", 0, 0, 0], ["Na", "1b", 0, 0.5, 0], ["Ce", "2l", 0.5, 0.2547, 0.5], ["Br", "2m", 0.274, 0, 0.6385], ["Br", "2n", 0.2691, 0.5, 0.6518], ["Br", "4o", 0.2508, 0.2689, 0.1695]], "relaxed_in": "r²SCAN+U (U = 1 eV on Ce)", "starting_structure": "a calculated one from the Alexandria database"}, "ground_state": {"method": "r²SCAN+U", "program": "dft", "energy_above_hull_meV_per_atom": 52, "magnetic_order": "antiferromagnetic", "kind_of_order_is_decided_in_this_method": false}, "notes_on_the_results": {"notes": ["The conduction band comes within 0.02 eV of its bottom at the zone-boundary point k = (0, 0.5, 0.5) too.", "Electrons, whose edge lies at the zone-boundary point k = (0.5, 0.5, −0.5): 14.6 mₑ along b, 540 at 18° from [101] and 2400 at 20° from [10−1], with a harmonic mean of 42.3. Their band comes within 0.02 eV of that edge at the zone-boundary point k = (0, 0.5, 0.5), where the gap counts as direct. Their density-of-states mass, with all bands and valleys, is 21.6 mₑ. At the edge's own wavevector, the next band of its spin lies 0.08 eV higher. Among the states within 0.1 eV of the edge, that vertical distance falls to about 0.01 eV.", "The valence band comes within 0.02 eV of its top at the zone-boundary point k = (0, 0.5, 0.5) too.", "Holes, whose edge lies at the zone-boundary point k = (0, 0.5, 0): 5300 mₑ along a, over 100000 normal to the ab plane and over 100000 along b, with a harmonic mean of 15000. Their band comes within 0.02 eV of that edge at the zone-boundary point k = (0, 0.5, 0.5), where the gap counts as direct. Their density-of-states mass, with all bands and valleys, is 30.4 mₑ. At the edge's own wavevector, the next band of its spin lies 1.21 eV lower. Among the states within 0.1 eV of the edge, that vertical distance falls to about 1.12 eV.", "HSE06 puts the conduction bottom at Γ, so the electrons' masses may differ from these.", "HSE06 puts the valence top at Γ, so the holes' masses may differ from these.", "The gap of these bands, 2.08 eV, is well under HSE06's, 4.66, so their edges may be other states than the real ones, or have other shapes.", "The conduction band may be cerium's 4f, which r²SCAN misplaces.", "The remaining notes are on the crystal's structure and ground state.", "The magnetic order is undecided, since the lowest states are too close to rank with confidence.", "The gap depends on the order: in r²SCAN+U and on the same k-points, another state, with a net moment of 2.0 μB per formula unit, has a gap that is 0.06 eV narrower."], "on_the_method": {"known_error": "We have no test on magnets or on bands as narrow as its electrons' and holes', whose masses depend strongly on the functional and the U, and whose real carriers often hop as small polarons."}}, "run_times": {"this_property": ["r²SCAN+U single point with band energies, 5 runs (12 atoms, 96 k-points, spin-polarised): from 92 s (bands at 1 k-point) to 5.0 min (bands at 320 k-points) on 16 vCPUs, summing to 14 min.", "BoltzTraP2, band interpolation and Boltzmann transport (12 atoms, 8 bands, 148 irreducible k-points): 3 s on 4 vCPUs (Intel Xeon).", "Together these used 3.8 vCPU-hours."]}}